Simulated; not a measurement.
{"formula": "Sc2Fe2Ga2C", "space_group": "C2/m", "property": "magnetocrystalline anisotropy and orbital moments", "method": {"name": "r²SCAN with spin–orbit coupling, in the projected form, by second variation, summed by tetrahedra", "program": "dft", "known_error": "On 20 ferromagnetic metals in our tests, given their measured structures and orders, it had the measured easy direction for 16 and the anisotropy constant within a factor of two for 10, but another order can reverse its sign. r²SCAN has no unique form for spins that can tilt. On 60 random magnets with small cells, in the DFT code but with smearing, older PAW data and coarser k-meshes, the spin–orbit part in its multicollinear form, which we trust less, differed from the projected form's by a median of 21%, and had the other sign for 6. In the projected form, second variation came within 10% of self-consistent runs for 56 of the 58 of those that had both."}, "notes": ["The anisotropy is for 0 K, and includes the dipolar energy. We haven't tested the orbital moments against measurements.", "The remaining notes are on the crystal's structure and ground state.", "r²SCAN puts the magnetic metals Cr, Fe and Co too low in energy beside many of their compounds, so one that has been made can seem unstable, most of all where that element is among its competing phases.", "r²SCAN can give a metal moments that are too large, or that the real one lacks, and can choose the wrong order."], "structure": {"cell": {"a": 10.618, "b": 3.371, "c": 7.031, "beta": 123.85}, "sites": [["Sc", "4i", 0.4383, 0, 0.7357], ["Fe", "4i", 0.1952, 0, 0.065], ["Ga", "4i", 0.139, 0, 0.6553], ["C", "2a", 0, 0, 0]], "relaxed_in": "r²SCAN", "starting_structure": "a calculated one from the Alexandria database"}, "values": {"anisotropy_constant_MJ_per_m3": 0.73, "anisotropy_energy_meV_per_magnetic_atom": 0.24, "easy_axis": "[1 0 0.66]", "hard_axis": "[0.11 0 1]", "direction_is_clear_of_the_k_point_error": true, "orbital_moments_μB": {"spins along [1 0 0.66]": {"Fe": 0.052}, "spins along b": {"Fe": 0.037}}}, "ground_state": {"method": "r²SCAN", "program": "dft", "energy_above_hull_meV_per_atom": 8, "magnetic_order": "antiferromagnetic"}, "notes_on_the_results": {"notes": ["In the calculated order, spins are parallel out to 3.37 Å, and opposed in all of the Fe–Fe pairs at 3.72 Å and in all at 5.02 Å. The real crystal's pattern can be another.", "Spin–orbit coupling is added to the collinear state by second variation. In r²SCAN the spin moments within atomic spheres are Fe ±2.18, Ga ±0.05 μB.", "The easiest direction is [1 0 0.66]. Spins along b cost 0.238 meV per magnetic atom more, and along [0.11 0 1], the hardest, 0.314. The barrier between the first two is K = 0.73 MJ/m³, to within about 0.01 from the k-points and how they are summed.", "In meV per magnetic atom, the energy along b less that along [1 0 0.66] is made of +0.297 from spin–orbit coupling in second variation with smearing, −0.002 from removing the smearing and −0.057 from the dipolar fields between the atoms (without a sample's shape). Half the change in each element's spin–orbit energy is Sc +0.007, Fe +0.271, Ga +0.022, C −0.003. That splits what two elements cause together equally between them, and would add up to the first part if second order were exact.", "Orbital moments are means over a site's atoms, projected on orthogonalised (Löwdin) atomic orbitals, in second variation, and positive where parallel to the atom's spin.", "The dipolar part is summed over the spin density of the run without spin–orbit coupling. It leaves out each atom's field on itself, taking an atom to be all the points that lie nearest to it. With touching spheres as the atoms, it would be −0.060 meV per magnetic atom, in place of −0.057.", "In its projected form, r²SCAN sees the spin density only along the direction that is being tested, so a tilt of the spins away from that direction has no exchange field.", "The finest k-mesh has 1,536 points. The directions' energies are summed on it by tetrahedra, which have no smearing but converge more slowly with the k-mesh. The density, the spin and orbital moments and the elements' shares have a Gaussian smearing of 0.1 eV. The PAW data and the cutoff, of 561 eV, are the defaults of the DFT code."]}, "run_times": {"this_property": ["r²SCAN single point (14 atoms, 192 k-points, spin-polarised): 18 s on 8 vCPUs (Intel Xeon).", "NumPy and SciPy, dipolar sum over the spin density: 3 s on 8 vCPUs (Intel Xeon).", "r²SCAN single point with force-theorem magnetic anisotropy, continued from the converged state (14 atoms, 192 k-points, 1,536-point k-mesh for the non-self-consistent bands, spin-polarised): 4.6 min on 8 vCPUs (Intel Xeon).", "Together these used 39 vCPU-minutes."]}}